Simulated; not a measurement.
{"formula": "BaNi2Rh", "space_group": "R3m", "property": "altermagnetism and spin splitting", "method": {"name": "r²SCAN", "program": "dft", "known_error": "Its classing of a given order agreed with a second analysis for all 137 antiferromagnets in our tests, so it is as sure as the calculated order and structure."}, "caution": "The crystal's structure or ground state is in some doubt; see the notes after the results.", "values": {"is_altermagnet": false, "largest_spin_moment_within_a_sphere_μB": 0.61}, "structure": {"cell": {"a": 4.215, "c": 16.351}, "sites": [["Ba", "3a", 0, 0, 0], ["Ni", "3a", 0, 0, 0.1787], ["Ni", "3a", 0, 0, 0.5008], ["Rh", "3a", 0, 0, 0.8192]], "relaxed_in": "r²SCAN", "starting_structure": "a calculated one from the Alexandria database"}, "ground_state": {"method": "r²SCAN", "program": "dft", "energy_above_hull_meV_per_atom": 58, "magnetic_order": "antiferromagnetic", "kind_of_order_is_decided_in_this_method": false}, "notes_on_the_results": {"notes": ["In the calculated order, spins are parallel out to 4.89 Å, and opposed in all of the Ni2–Rh pairs at 5.21 Å and in all of the Ni1–Ni2 pairs at 5.27 Å. An element's sites are numbered as they come in the structure. The real crystal's pattern can be another.", "It isn't an altermagnet, since a translation takes one spin's atoms to the other's, which makes the two spins' bands the same at every k-point. None of the orders that were searched is one.", "The remaining notes are on the crystal's structure and ground state.", "Another structure of this formula, one from Alexandria in space group R-3m, lies 12 meV per atom below the crystal.", "The magnetic order is undecided, since the lowest states are too close to rank with confidence. DFT often gives a metal weak moments that the real one lacks, so this one's may not be real."]}}